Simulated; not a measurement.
{"formula": "MnFeSi", "space_group": "P-62m", "property": "magnetic ground state among collinear orders", "method": {"name": "r²SCAN", "program": "dft", "known_error": "On metals of V to Ni other than oxides and halides in our tests, it told rightly whether a magnet has a net moment or is an antiferromagnet in 82 of 96, made strong magnets' net moments 14% too large on average, and gave moments to 13 of 22 that have no magnetic order. Its competing phases and elements may have used one too. Put on one zero, their energies agreed within 0.13 meV per atom in nine of ten, but about one magnetic run in fifty ended in another state."}, "notes": ["The moments are spins alone, and a site's is that within a sphere whose radius is about 0.4 of its atom's shortest bond.", "A label such as Si1 counts that element's sites, in the structure's order.", "Moments that are too large can reverse the polarisation's sign, as they do in iron.", "r²SCAN puts the magnetic metals Cr, Fe and Co too low in energy beside many of their compounds, so one that has been made can seem unstable, most of all where that element is among its competing phases.", "In our tests r²SCAN made most magnetic metals' net moments too large, a few by over half. A weak moment can be several times too large, and even a large one may not be real.", "r²SCAN's large moments on Mn made several metals' volumes over 5% too large in our tests."], "caution": "Some of these results are doubtful; see the notes after them.", "structure": {"cell": {"a": 6.389, "c": 3.075}, "sites": [["Mn", "3f", 0.3907, 0, 0], ["Fe", "3g", 0.7318, 0, 0.5], ["Si", "1a", 0, 0, 0], ["Si", "2d", "1/3", "2/3", 0.5]], "relaxed_in": "r²SCAN", "starting_structure": "a calculated one from the Open Quantum Materials Database"}, "values": {"magnetic_order": "ferromagnetic", "kind_of_order_is_decided_in_this_method": true, "net_moment_μB_per_formula_unit": 4.97, "magnetisation_T": 1.6, "site_moments_μB": {"Mn": 3.16, "Fe": 2.02, "Si1": -0.12, "Si2": -0.15}, "spin_polarisation_at_fermi_level_percent": -55, "list_of_orders": [{"order": "parallel spins", "energy_meV_per_magnetic_atom": 0}, {"order": "parallel spins on Mn and Fe with the smaller Fe opposed", "energy_meV_per_magnetic_atom": 79}, {"order": "spins opposed in 2/3 of the Fe–Mn pairs at 2.67 Å, none at 2.69 Å and none of the Fe–Fe pairs at 2.97 Å", "energy_meV_per_magnetic_atom": 86}, {"order": "spins opposed in all of the Fe–Mn pairs at 2.67 Å, 1/3 at 2.69 Å and 2/3 of the Fe–Fe pairs at 2.97 Å (1.4 to 2.0 μB on Fe)", "energy_meV_per_magnetic_atom": 229}, {"order": "Fe opposed to Mn (spins opposed in all of the Fe–Mn pairs at 2.67 Å, all at 2.69 Å and none of the Fe–Fe pairs at 2.97 Å)", "energy_meV_per_magnetic_atom": 314}]}, "ground_state": {"method": "r²SCAN", "program": "dft", "energy_above_hull_meV_per_atom": 12}, "notes_on_the_results": {"notes": ["By their coarse meshes of k-points, the list's energies can be several meV off.", "The polarisation is averaged over about 0.1 eV, and is negative since it favours the minority spin.", "The crystal lies 12 meV per atom above another structure of this formula, one built by analogy with a form of MnNiSi, in space group Pnma.", "This is the lowest state found from 14 collinear starts. The list's distances and energies, per Mn or Fe atom, are from rougher runs with fewer k-points, on the structure relaxed from parallel spins. With the two compared states relaxed and with the full k-points, the best other state lies 74 meV per Mn or Fe atom higher. The list leaves out further states, from +152 up."]}}